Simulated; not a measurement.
{"film": "amorphous Zr₂Al₂O₇", "gas": "O₂", "method": "Plane-wave PAW DFT in VASP 6.6.1, at Γ, in fixed periodic cells with one neutral molecule or atom of the gas. The learned potential PET-MAD-S 1.6, with D3, proposed the sites and paths, and chose the optimiser's steps. It knows no spin, so it was shown N₂ in place of O₂. The search can therefore miss places where O₂ takes an electron from the film or reacts with it. Any structure here was then relaxed on r²SCAN+rVV10's own forces, with a cutoff of 400 eV and VASP's standard PAW datasets for most non-metals. Those settings also gave the vibrations, and leave multiple bonds such as N₂'s about 1% too long. Energies are single points at those structures, with more accurate datasets and a cutoff of 600 eV, in r²SCAN+rVV10, rev-vdW-DF2, PBE0-D3(BJ) and r²SCAN. The last lacks long-range dispersion, and any of them may prefer another site or path than the first's. O₂ is held in its triplet. Energies have no zero-point or thermal term, unless they say so.", "cells": "The film is modelled by 6 periodic cells, with no surface, which were chosen from 8 for a low energy and a wide gap. First the learned potential PET-MAD-S 1.6 quenched them from the melt at a median of about 60 K/ps, with springs to keep hot anions from pairing. r²SCAN, in an earlier build of our DFT code, then aged each by keeping whichever of over 100 local disturbances lowered it, and r²SCAN+rVV10 relaxed it to zero stress. This case tried 5 of them, with their atoms relaxed again in VASP.", "check_against_measurements": "This case has no verdict of its own. r²SCAN+rVV10's medians, with zero-point energy, were compared with measurements by marks that were set beforehand. Plain, melt-quenched amorphous SiO₂ passes, against silica glass. For He, Ne, H₂, O₂, Ar and N₂ the barriers to diffusion are off by 0.11 eV (14%) on average, and the permeabilities, at 200 to 1,000 °C, by a factor of 5. With Kr too, the permeabilities' activation energies are off by 0.16 eV (19%). Ar's barriers are too high, and O₂'s and N₂'s too low. SiO₂ of ordinary density that was built by bond switching is too open: its permeabilities are about 30 times too high, and their activation energies just miss their mark of 25%. A looser set of four barriers to diffusion, whose real films may differ from these cells, is off by 44%, and misses its mark of 35%. He's in amorphous ZrSiO₄ is within 1%, and water's is too low by under 10% in SiO₂ and by about a quarter in porous SiCOH, but H₂'s in hydrogenated carbon is six times too high. Against membranes that probably have pores or defects, with no mark, the activation energies of He and H₂ in SiC:H are six to eight times too high, and in the most methylated SiCOH, He's is about 20% too high and CO₂'s a third of the measured one. So a deposited film may pass a gas far more easily than these cells do.", "known_errors": "These are of the barrier to permeation in r²SCAN+rVV10, with percentages of the values' mean size. A case's cells scatter by 0.42 eV (37%) on average, as a standard deviation, so a median of five is itself rough. In cells of 22 films, nearly all of light elements, eight k-points or single points in a second code (our DFT code) each moved it by under 0.01 eV (under 1%) on average. Relaxing at the final settings moved it by 0.02 eV (1%), mostly through one cell that fell by a fifth. In the learned potential, eight copies of the cell with one molecule lowered it by 0.04 eV (3%) on average, and by up to 0.12 eV, in the 20 that converged. A harder search from another seed gave the same value, to 0.03 eV, in 24 of 28 cells, a lower one in two, a higher one in one, and no path in one. ", "film_alone": {"atoms_in_a_cell": {"Al": 20, "O": 70, "Zr": 20}, "density_g_per_cm3": 4.66, "median_gap_at_Γ_eV": {"r²SCAN+rVV10": 3.95, "rev-vdW-DF2": 3.5, "PBE0-D3(BJ)": 5.84, "r²SCAN": 3.97}}, "definitions": "A cell's path is the lowest that was found on which the gas can go on without end, in any one direction, through the periodic film. A window is a narrow place between two voids, and a top is a maximum of the energy along a path. The barrier to permeation is the highest top's energy minus the free gas's, and is negative where the whole path lies below that. The barrier to diffusion is that top's energy minus the cell's lowest site's, for a gas that has come to equilibrium among the sites. The gas has to stay whole, with no new covalent bond, though it may bind to a metal's ion, and H₂O, NH₃, HF and H₂ to any cation. Nothing here includes pinholes, cracks, grain boundaries, pores wider than a cell or transport after a reaction, any of which can carry far more in a real film. The potential searched the windows, dropping any hop in which the gas reacts, and it alone shows that a path joins up. DFT converged those of its tops that could be the highest, and their rivals, and then relaxed to both sides of the highest. A ring is a loop of the film's bonds at that top. The gas is followed in straight lines from the top to the minima on both sides, and may cross the smallest ring well before or after the top, which counts only if that ring is still whole. A larger ring is also named if one was found around the gas at the top. A top's lowest vibration is taken for the one along the path, and is left out. The gas's vibrations are harmonic, with the film held. One whose force constant is negative or under 0.05 eV/Å² is listed as soft, and is raised to that wherever it's used. The film's strain energy is that of its atoms as they stand, with the gas taken away, minus the relaxed film's. Two of the film's atoms count as bonded up to 0.33 Å beyond their covalent radii's sum, but not a metal to a metal, Si or Ge, nor two cations that only share an edge. A bond is listed as broken or made only if their distance also changes by more than 0.5 Å.", "cells_with_a_value": 3, "doubts": ["Some of these results are doubtful; see the notes after them."], "median_barrier_to_permeation_eV": {"r²SCAN+rVV10": 4.35, "rev-vdW-DF2": 4.33, "PBE0-D3(BJ)": 4.61, "r²SCAN": 4.69}, "methods_with_dispersion_agree_on_that": {"on_the_sign": true, "spread_eV": 0.28, "as_a_percent_of_r²SCAN+rVV10's": 6}, "median_barrier_to_diffusion_eV": {"r²SCAN+rVV10": 3.45, "rev-vdW-DF2": 3.31, "PBE0-D3(BJ)": 3.63, "r²SCAN": 3.46}, "r²SCAN+rVV10's_medians_with_the_gas's_zero-point_energy_eV": {"permeation": 4.4, "diffusion": 3.46}, "rough_permeability": {"about": "By transition-state theory at each cell's highest top alone: (kT/h) × (q_top/q_gas) × exp(−E/kT) × L²/(3V) ÷ RT. E is the barrier to permeation with no zero-point energy, L the path's repeat and V the cell's volume. q_top is the partition function of the gas's vibrations there, less the lowest, and q_gas the free ideal gas's in a unit volume, both from the bottoms of their wells. Every method takes r²SCAN+rVV10's vibrations. For a dilute gas, the flux through a film is this times the difference in pressure, divided by the thickness. It leaves out other paths and tops, tunnelling, the film's own motion and any change in the film on heating. It's therefore uncertain by a power of ten at best, and by many where the barrier is high, the film is cold or the cells differ.", "median_log10_of_mol_per_m_s_Pa": {"25 °C": {"r²SCAN+rVV10": -89.9, "rev-vdW-DF2": -89.6, "PBE0-D3(BJ)": -94.2, "r²SCAN": -95.7}, "200 °C": {"r²SCAN+rVV10": -62.4, "rev-vdW-DF2": -62.2, "PBE0-D3(BJ)": -65.2, "r²SCAN": -66.1}, "400 °C": {"r²SCAN+rVV10": -48.5, "rev-vdW-DF2": -48.3, "PBE0-D3(BJ)": -50.4, "r²SCAN": -51.0}}, "r²SCAN+rVV10's_in_each_cell": {"25 °C": [-101.7, -67.7, -89.9], "200 °C": [-70.1, -48.3, -62.4], "400 °C": [-54.1, -38.4, -48.5]}}, "by_cell": {"cell 2": {"search": "The potential tried 70 windows and relaxed 173 hops among 87 sites, in 83,965 force calls. The path repeats after 10.6 Å. DFT was run at 2 of its 14 tops, and at 6 of rival paths.", "highest_top": {"energy_above_the_free_gas_eV": {"r²SCAN+rVV10": 5.0, "rev-vdW-DF2": 5.03, "PBE0-D3(BJ)": 5.52, "r²SCAN": 5.35}, "r²SCAN+rVV10": {"it_is": "a converged saddle", "zero-point_energy_above_the_free_gas's_eV": 0.07, "gas's_wavenumbers_per_cm": [300, 340, 410, 500, 1230], "gas's_bonds_Å": [1.284], "nearest_contacts_Å": "O···Al 1.89, O···O 2.11, O···O 2.13, O···O 2.37, O···O 2.43, O···O 2.51", "gas's_Bader_charge": -0.5, "gas's_share_of_its_free_spin": 0.73, "from_its_centre_to_the_untouched_film's_nearest_atom_Å": 1.18, "film's_largest_move_Å": "Al 1.27", "film's_strain_energy_eV": 3.81, "part_of_that_which_stays_once_the_film_is_relaxed_without_the_gas_eV": 1.55, "film's_bonds_changed": {"broken": {"Al–O": 2, "Zr–O": 2}, "made": {"Al–O": 3, "Zr–O": 3}}, "gas's_atoms_from_its_centre_Å": "O -0.43 0.36 -0.31; O 0.43 -0.36 0.31", "film's_atoms_within_4_Å_of_that_centre": "Al -0.17 -2.09 -0.16; O -0.91 1.33 1.52; O 1.01 1.39 -1.47; O -1.68 -1.51 0.66; O -0.63 -1.75 -1.81; Al 2.39 1.16 -0.42; O 2.80 -0.40 0.26; Zr -2.67 -0.59 -1.13; O 1.45 -2.67 -0.02; O 1.99 2.15 0.95; O -2.16 1.24 -1.90; Zr -2.07 -0.24 2.39; O -3.17 0.55 0.74; Zr 0.09 1.24 -3.15; Zr 0.63 2.16 2.59; O 1.97 -1.40 -2.59; O 1.71 -1.81 2.61; O 1.87 0.60 3.20; Zr -2.43 2.68 1.20; Al 0.52 -2.33 -3.04; O -1.17 -1.98 3.15; O -0.68 0.57 3.82; O -0.76 -3.85 0.37; Zr 3.24 -2.10 -0.95"}}, "barrier_to_diffusion_eV": {"r²SCAN+rVV10": 3.45, "rev-vdW-DF2": 3.31, "PBE0-D3(BJ)": 3.71, "r²SCAN": 3.46}, "the_step_across_that_top_in_r²SCAN+rVV10": {"gas's_move_Å": 0.8, "film's_largest_move_Å": 2.2, "top_above_the_minima_on_its_two_sides,_at_the_relaxations'_settings_eV": [1.07, 2.13]}}, "cell 3": {"search": "The potential tried 71 windows and relaxed 23 hops among 53 sites, in 23,389 force calls. The path repeats after 14.9 Å. DFT was run at 1 of its 10 tops, and at 0 of rival paths. It found a dip beside the highest, and so searched on beyond that.", "highest_top": {"energy_above_the_free_gas_eV": {"r²SCAN+rVV10": 3.06, "rev-vdW-DF2": 3.13, "PBE0-D3(BJ)": 3.34, "r²SCAN": 3.39}, "r²SCAN+rVV10": {"it_is": "a converged saddle", "zero-point_energy_above_the_free_gas's_eV": 0.05, "gas's_wavenumbers_per_cm": [160, 180, 270, 500, 1270], "gas's_bonds_Å": [1.273], "nearest_contacts_Å": "O···Zr 2.18, O···O 2.26, O···O 2.31, O···Al 2.47, O···Al 2.57, O···O 2.57", "gas's_Bader_charge": -0.29, "gas's_share_of_its_free_spin": 0.84, "from_its_centre_to_the_untouched_film's_nearest_atom_Å": 0.66, "film's_largest_move_Å": "Al 2.19", "film's_strain_energy_eV": 2.19, "part_of_that_which_stays_once_the_film_is_relaxed_without_the_gas_eV": 0.82, "film's_bonds_changed": {"broken": {"Al–O": 3, "Zr–O": 5}, "made": {"Al–O": 5, "Zr–O": 3}}, "gas's_atoms_from_its_centre_Å": "O 0.06 0.05 0.63; O -0.06 -0.05 -0.63", "film's_atoms_within_4_Å_of_that_centre": "O -1.44 1.70 0.26; Zr 1.18 -1.82 -0.93; O -0.32 -2.23 0.79; Al 0.24 2.42 -0.05; O 2.46 -0.57 -0.05; Al -1.87 1.50 -1.57; O 2.00 2.08 -0.10; O -0.36 2.52 -1.80; O -0.65 -2.32 -2.09; Al -1.73 1.76 2.02; O 0.04 2.41 2.13; O -2.49 -0.85 1.87; O 1.41 -0.97 -2.74; O -1.69 0.19 -2.79; O -2.95 -1.53 -0.57; O -1.17 0.62 3.26; Al 3.37 0.84 -0.71; Zr -2.31 -2.69 1.04; O 2.20 -2.74 1.30; O 1.84 0.31 3.43; O -3.58 1.16 -1.06; Al 0.56 -3.72 1.28"}}, "barrier_to_diffusion_eV": {"r²SCAN+rVV10": 2.32, "rev-vdW-DF2": 2.25, "PBE0-D3(BJ)": 2.24, "r²SCAN": 2.29}, "the_step_across_that_top_in_r²SCAN+rVV10": {"gas's_move_Å": 1.8, "film's_largest_move_Å": 0.6, "smallest_ring_found_that_the_gas_passes_through": "Al₃Zr₃O₆", "top_above_the_minima_on_its_two_sides,_at_the_relaxations'_settings_eV": [0.53, 0.53]}}, "cell 5": {"search": "The potential tried 70 windows and relaxed 135 hops among 77 sites, in 70,925 force calls. The path repeats after 10.9 Å. DFT was run at 3 of its 11 tops, and at 13 of rival paths.", "highest_top": {"energy_above_the_free_gas_eV": {"r²SCAN+rVV10": 4.35, "rev-vdW-DF2": 4.33, "PBE0-D3(BJ)": 4.61, "r²SCAN": 4.69}, "r²SCAN+rVV10": {"it_is": "a converged saddle", "zero-point_energy_above_the_free_gas's_eV": 0.05, "gas's_wavenumbers_per_cm": [170, 230, 260, 380, 1390], "gas's_bonds_Å": [1.25], "nearest_contacts_Å": "O···Al 2.04, O···O 2.30, O···O 2.40, O···O 2.46, O···Al 2.52, O···O 2.53", "gas's_Bader_charge": -0.32, "gas's_share_of_its_free_spin": 0.86, "from_its_centre_to_the_untouched_film's_nearest_atom_Å": 1.49, "film's_largest_move_Å": "O 1.62", "film's_strain_energy_eV": 3.41, "film's_bonds_changed": {"broken": {"Al–O": 2}, "made": {"Al–O": 1, "Zr–O": 1}}, "gas's_atoms_from_its_centre_Å": "O -0.61 0.05 0.13; O 0.61 -0.05 -0.13", "film's_atoms_within_4_Å_of_that_centre": "Al -1.58 1.41 -1.03; O -0.78 0.31 -2.25; O -0.49 -0.10 2.42; O -0.46 -2.32 -0.77; Al -0.21 -1.71 1.88; O 0.02 2.47 -0.78; Al -0.21 -1.41 -2.28; O 1.99 1.31 1.40; O 1.44 -2.03 1.76; O 3.02 -0.80 -0.27; O -2.29 2.33 0.37; Zr 1.85 2.86 0.00; Zr 0.65 1.65 2.92; Al -2.19 0.52 2.67; O -3.29 0.65 -1.17; O 1.46 -1.35 -2.95; O 3.06 1.56 -1.01; O -1.67 -2.59 1.93; Al 2.81 -2.29 0.65; Al 3.59 0.56 0.81; Zr 3.10 -0.06 -2.23; O 0.40 3.46 1.60; O -1.42 2.01 3.03"}}, "barrier_to_diffusion_eV": {"r²SCAN+rVV10": 3.77, "rev-vdW-DF2": 3.65, "PBE0-D3(BJ)": 3.63, "r²SCAN": 3.76}, "the_step_across_that_top_in_r²SCAN+rVV10": {"gas's_move_Å": 2.0, "film's_largest_move_Å": 1.4, "smallest_ring_found_that_the_gas_passes_through": "Al₄Zr₃O₇", "top_above_the_minima_on_its_two_sides,_at_the_relaxations'_settings_eV": [1.23, 1.34]}}}, "notes_on_the_results": {"doubts": ["The gas broke up or bonded to the film in r²SCAN+rVV10's runs at 14 of 56 sites and tops. Those runs are left out. Many starts force it into tight places, so that share isn't a likelihood. Such a reaction could hold it more tightly, or carry it through in another form. A path also has to go round any hop in which it reacts, which can make the barrier far higher.", "There is no value in cell 1. r²SCAN+rVV10 was run at 16 of the proposed tops, which left no path whose highest top it had converged. The gas reacted at 2.", "There is no value in cell 4. r²SCAN+rVV10 was run at 3 of the proposed tops, which left no path whose highest top it had converged. The gas reacted at 2.", "A cell with no path may be one of the higher ones, which would leave the medians too low.", "At cell 2's highest top, the gas has taken 0.5 of an electron, so it's partly an ion, which semilocal functionals tend to favour.", "At cell 2's highest top, some of the gas's spin has passed to the film.", "In cell 2, r²SCAN+rVV10 failed at 1 of the proposed tops, which the path then had to avoid, so it may be too high.", "The search in cell 2 stopped at its limit, so a lower path is more likely to have been missed there.", "At cell 5's highest top, the gas has taken 0.3 of an electron, so it's partly an ion, which semilocal functionals tend to favour.", "The search in cell 5 stopped at its limit, so a lower path is more likely to have been missed there."]}, "run_times": ["r²SCAN+rVV10 relaxation and vibrations of the free gas, in VASP (2 atoms): 442 s on 16 vCPUs (AMD EPYC).", "single points in r²SCAN+rVV10, then rev-vdW-DF2, then r²SCAN, then PBE0-D3(BJ), in VASP, 14 runs (2 to 112 atoms): 340 to 8,078 s each on 16 vCPUs (AMD EPYC, Intel Xeon).", "r²SCAN+rVV10 relaxation of the film alone, in VASP, 12 runs (110 atoms): 166 to 1,390 s each on 16 vCPUs (AMD EPYC, Intel Xeon).", "the search for sites and paths with the learned potential PET-MAD-S 1.6, 5 runs (112 atoms): 2,734 to 10,595 s each on 16 vCPUs (AMD EPYC, Intel Xeon).", "r²SCAN+rVV10 relaxation of the gas at a site, in VASP, 12 runs (112 atoms): 570 to 1,658 s each on 16 vCPUs (AMD EPYC, Intel Xeon).", "r²SCAN+rVV10 search for the saddle at a top, in VASP, 45 runs (112 atoms): 839 to 21,804 s each on 16 vCPUs (AMD EPYC, Intel Xeon).", "single points in r²SCAN+rVV10, in VASP, 8 runs (110 atoms): 317 to 645 s each on 16 vCPUs (AMD EPYC, Intel Xeon).", "r²SCAN+rVV10 vibrations of the gas in the held film, in VASP, 8 runs (112 atoms): 1,369 to 3,105 s each on 16 vCPUs (AMD EPYC).", "r²SCAN+rVV10 relaxations from both sides of the highest top, in VASP, 3 runs (112 atoms): 4,385 to 4,663 s each on 16 vCPUs (AMD EPYC, Intel Xeon)."]}